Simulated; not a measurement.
{"formula": "RbVO3", "space_group": "Pbcm", "property": "surface energy and band edges", "of": {"face": "(1 0 0)", "termination": "Rb, with O at 0.48 Å beneath it as cut"}, "method": {"name": "r²SCAN on a slab, with HSE06 for the band edges that are marked so", "program": "dft", "known_error": "In our tests on ten faces, ionisation energies were on average 0.4 eV off in HSE06 and 0.8 in r²SCAN, and up to 1.1 and 1.7 too low (MgO), and seven faces' affinities 0.3 and 0.4 eV off on average, and up to 0.9 and 1.2; the surface energy is untested."}, "notes": ["The band edges are the crystal's own, and leave out the face's states in the gap.", "The cut breaks 24.7 Rb–O (2.92 to 3.14 Å) bonds per nm², for the two new faces together.", "The slab is bare and stoichiometric. A learned potential (PET-OMat) chose its cut and starting positions, from which r²SCAN relaxed it, with its middle held. A reconstruction may have been missed.", "The remaining notes are on the crystal's structure and ground state.", "In a chromate or an alkali metal's vanadate, the gap in r²SCAN can be too wide, as four were by 15 to 23% in our tests."], "caution": "The crystal's structure or ground state is in some doubt; see the notes after the results.", "values": {"surface_energy_J_per_m2": 0.38, "ionisation_energy_eV": 5.37, "electron_affinity_eV": 1.92, "ionisation_energy_hse06_eV": 6.17, "electron_affinity_hse06_eV": 1.49, "gap_at_face_eV": 3.12, "empty_surface_states_below_conduction_bottom_eV": 0.33, "tensile_surface_stress_averaged_over_directions_N_per_m": -0.8, "outer_atoms_move_out_from_slab_middle_A": {"Rb": -0.35}}, "structure": {"cell": {"a": 5.303, "b": 11.381, "c": 5.702}, "sites": [["Rb", "4d", 0.068, 0.1009, 0.25], ["V", "4d", 0.4666, 0.8346, 0.25], ["O", "4c", 0.4318, 0.25, 0], ["O", "4d", 0.1579, 0.8497, 0.25], ["O", "4d", 0.3975, 0.4633, 0.25]], "relaxed_in": "r²SCAN", "starting_structure": "a measured one from the Crystallography Open Database", "slab": {"atoms": 60, "thickness_A": 15.9, "surface_cell": {"a": 5.7, "b": 11.38, "gamma": 90.0}}}, "ground_state": {"method": "r²SCAN", "program": "dft", "energy_above_hull_meV_per_atom": 0, "magnetic_order": "none"}, "notes_on_the_results": {"notes": ["The remaining notes are on the crystal's structure and ground state.", "Learned potentials relaxed some other structures of this formula and put them higher, and DFT didn't calculate them, so one may still be lower."]}, "run_times": {"this_property": ["The learned potential PET-OMat, first guess at the structure, which DFT may not use (20 atoms): 11 s on 4 vCPUs (AMD EPYC).", "The learned potential PET-OMat, screening and relaxations of candidate slabs, 3 runs (at most 128 atoms): from 86 s (1 face) to 15 min (12 faces) on 16 vCPUs, summing to 18 min.", "r²SCAN relaxation in a fixed cell, 6 runs (cell with vacuum): from 6 s (20 atoms, 12 k-points, 6 steps) to 69 s (100 atoms, 6 k-points, 7 steps) on 16 vCPUs, summing to 2.9 min.", "r²SCAN single point, 5 runs (cell with vacuum): from 11 s (40 atoms, 16 k-points) to 42 s (100 atoms, 8 k-points) on 16 vCPUs, summing to 2.0 min.", "r²SCAN single point, 7 runs: from 13 s (20 atoms, 9 k-points, cell with vacuum) to 60 s (40 atoms, 8 k-points, cell with vacuum) on 4 vCPUs (Intel Xeon), summing to 3.3 min.", "r²SCAN single point with band energies, 3 runs (cell with vacuum): from 36 s (40 atoms, 16 k-points, bands at 28 k-points) to 2.9 min (100 atoms, 8 k-points, bands at 18 k-points) on 16 vCPUs (Intel Xeon), summing to 4.4 min.", "r²SCAN single point with band energies, 2 runs (20 atoms, bands at 1 k-point): 12 s (18 k-points) and 14 s (24 k-points) on 4 vCPUs (Intel Xeon).", "HSE06 single point with band energies (20 atoms, 18 k-points, bands at 4 k-points): 16 s on 16 vCPUs (Intel Xeon).", "HSE06 single point, 3 runs (cell with vacuum): from 17 s (20 atoms, 9 k-points) to 2.2 min (40 atoms, 6 k-points) on 16 vCPUs (Intel Xeon), summing to 4.1 min.", "Together these used 8.8 vCPU-hours.", "These runs were for 3 cuts of its faces together."]}}